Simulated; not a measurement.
{"formula": "Ir(SO4)2", "space_group": "C2/m", "property": "phonon spectrum", "method": {"name": "harmonic phonons by finite displacements in r²SCAN+rVV10", "program": "Our DFT code for the forces and phonopy 4.13 for the interpolation, with our own scripts for the force constants and sums", "known_error": "In our tests of r²SCAN, 11 of 136 crystals with a measured structure had an imaginary mode, and in 7 crystals whose lowest mode was at 20i to 73i cm⁻¹, VASP's lay within 9 cm⁻¹ of it."}, "notes": ["The force constants are from frozen waves at 9 distinct wavevectors, on a superlattice that is at least 13 Å across.", "The k-mesh stands for a supercell 45 Å across, and not the 48 or more that we aim at in a metal, to keep within our limits on one calculation's memory and time.", "The band gap in r²SCAN+rVV10 is too small for Born charges, so the LO–TO splitting is left out near Γ, and the top of each band of modes may be too low. So may the highest frequency, and any gap between the bands may be too wide or not be real.", "The zone's boundary is listed only where a wave doubles the cell.", "The dispersion's lines are in the reciprocal axes of the conventional cell, and run from Γ up to the wave that doubles the primitive cell. A point with * is interpolated, which is least sure for the lowest branches, and can make a real mode imaginary. Without the LO–TO splitting, its longitudinal modes may be too low at ζ = 0, and any interpolated point is less sure.", "A negative frequency is an imaginary one.", "Wavevectors q are in the reciprocal axes of the conventional cell.", "The values leave out spin–orbit coupling.", "The remaining notes are on the crystal's structure and ground state.", "Without a U, the gap in r²SCAN+rVV10 of a compound with moments on an open d shell can be several times too narrow.", "The magnetic orders were compared without spin–orbit coupling, which is strong on Ir, and can change which is lowest.", "r²SCAN+rVV10 can choose the wrong magnetic order, or give one to a crystal that really has none."], "caution": "Some of these results are doubtful; see the notes after them.", "structure": {"cell": {"a": 9.508, "b": 6.606, "c": 4.564, "beta": 100.96}, "sites": [["Ir", "2a", 0, 0, 0], ["S", "4i", 0.1981, 0, 0.6572], ["O", "4i", 0.1717, 0, 0.3186], ["O", "4i", 0.3482, 0, 0.76], ["O", "8j", 0.1161, 0.175, 0.7658]], "relaxed_in": "r²SCAN+rVV10", "starting_structure": "a calculated one from the Alexandria database"}, "values": {"has_imaginary_modes": true, "most_imaginary_frequency_cm-1": -382, "most_imaginary_at": "q = (1, 0, 0)", "highest_frequency_cm-1": 1377, "optical_frequencies_at_gamma_cm-1": [-365, 85, 136, 161, 215, 234, 234, 244, 269, 315, 329, 385, 397, 401, 494, 552, 553, 557, 579, 587, 670, 678, 831, 900, 902, 905, 915, 959, 1355, 1356], "frequencies_at_zone_boundary_cm-1": {"q = (1, 0, 0)": [-382, 41, 42, 53, 66, 142, 165, 209, 225, 231, 242, 271, 313, 334, 386, 402, 405, 474, 551, 552, 562, 587, 596, 668, 682, 829, 901, 905, 915, 920, 951, 1348, 1377], "q = (1/2, 1/2, 0)": [-365, 19, 36, 55, 67, 139, 163, 212, 228, 238, 243, 270, 311, 332, 386, 399, 404, 487, 551, 552, 560, 583, 592, 671, 678, 832, 899, 900, 914, 926, 952, 1356, 1360], "q = (1, 0, 1/2)": [-212, 79, 84, 102, 125, 142, 159, 167, 208, 242, 245, 266, 311, 367, 378, 382, 396, 529, 564, 574, 583, 590, 597, 680, 692, 835, 899, 903, 907, 935, 967, 1358, 1358], "q = (1/2, 1/2, 1/2)": [-177, 73, 82, 102, 117, 144, 157, 169, 206, 239, 250, 266, 309, 369, 377, 385, 397, 531, 562, 575, 587, 594, 595, 684, 687, 833, 901, 902, 906, 932, 978, 1354, 1357], "q = (0, 0, 1/2)": [-144, 72, 77, 103, 110, 144, 157, 170, 205, 234, 253, 265, 308, 368, 372, 393, 400, 534, 557, 576, 590, 596, 600, 682, 690, 830, 900, 903, 907, 923, 993, 1354, 1354]}, "dispersion_cm-1": {"(ζ, 0, 0)": {"ζ = 0": [-365, 0, 0, 0, 85, 136, 161, 215, 234, 234, 244, 269, 315, 329, 385, 397, 401, 494, 552, 553, 557, 579, 587, 670, 678, 831, 900, 902, 905, 915, 959, 1355, 1356], "ζ = 1/2*": [-358, -26, 22, 51, 102, 122, 163, 214, 222, 233, 241, 274, 314, 332, 381, 392, 403, 485, 550, 552, 561, 585, 593, 668, 681, 835, 900, 905, 909, 916, 953, 1351, 1367], "ζ = 1": [-382, 41, 42, 53, 66, 142, 165, 209, 225, 231, 242, 271, 313, 334, 386, 402, 405, 474, 551, 552, 562, 587, 596, 668, 682, 829, 901, 905, 915, 920, 951, 1348, 1377]}, "(0, ζ, 0)": {"ζ = 0": [-365, 0, 0, 0, 85, 136, 161, 215, 234, 234, 244, 269, 315, 329, 385, 397, 401, 494, 552, 553, 557, 579, 587, 670, 678, 831, 900, 902, 905, 915, 959, 1355, 1356], "ζ = 1/2*": [-355, 11, 36, 46, 98, 122, 163, 214, 221, 237, 240, 273, 312, 332, 382, 392, 403, 485, 552, 552, 559, 582, 595, 672, 676, 837, 899, 903, 914, 917, 952, 1351, 1365], "ζ = 1": [-382, 41, 42, 53, 66, 142, 165, 209, 225, 231, 242, 271, 313, 334, 386, 402, 405, 474, 551, 552, 562, 587, 596, 668, 682, 829, 901, 905, 915, 920, 951, 1348, 1377]}, "(0, 0, ζ)": {"ζ = 0": [-365, 0, 0, 0, 85, 136, 161, 215, 234, 234, 244, 269, 315, 329, 385, 397, 401, 494, 552, 553, 557, 579, 587, 670, 678, 831, 900, 902, 905, 915, 959, 1355, 1356], "ζ = 1/4*": [-218, 42, 49, 69, 95, 138, 175, 183, 209, 240, 252, 266, 337, 352, 369, 390, 400, 542, 557, 557, 567, 592, 600, 666, 690, 830, 900, 904, 906, 935, 960, 1354, 1356], "ζ = 1/2": [-144, 72, 77, 103, 110, 144, 157, 170, 205, 234, 253, 265, 308, 368, 372, 393, 400, 534, 557, 576, 590, 596, 600, 682, 690, 830, 900, 903, 907, 923, 993, 1354, 1354]}}, "density_of_states": {"bin_width_cm-1": 100, "percent_of_modes": [10, 10, 13, 14, 2, 17, 7, 0, 5, 13, 0, 0, 0, 6], "percent_imaginary": 3.4}, "mean_frequency_cm-1": null, "zero_point_energy_meV_per_atom": null, "vibrational_entropy_J_per_K_mol_atoms": null, "isochoric_heat_capacity_J_per_K_mol_atoms": null}, "ground_state": {"method": "r²SCAN+rVV10", "program": "our DFT code", "energy_above_hull_meV_per_atom": 20, "magnetic_order": "antiferromagnetic"}, "notes_on_the_results": {"notes": ["With so small a gap the electrons are smeared by 0.15 eV, as a metal's are, which can put some of them across it.", "There are imaginary modes at 9 of the 9 wavevectors that were calculated. The lowest calculated mode is 382i cm⁻¹ at the zone-boundary point q = (1, 0, 0). It has 86% of its kinetic energy on O and 14% on S. O moves furthest. So the crystal, as calculated, would distort at 0 K.", "The sums over the modes don't count as values, since they need every mode to be real. With every imaginary mode, which is 3.4% of all, taken as a real one of the same size, the sums over the zone give a mean frequency of 507 cm⁻¹, a zero-point energy of 94.3 meV per atom, and at 298 K an entropy of 16.8 and a heat capacity of 15.8 J/(K·mol of atoms). The lowest gap in the spectrum runs from 275 to 308 cm⁻¹.", "The forces are those of its calculated antiferromagnetic order at 0 K."]}, "run_times": {"this_property": ["Our DFT code, r²SCAN+rVV10 single point, 129 runs (spin-polarised): from 56 s (22 atoms, 256 k-points) to 7.2 min (44 atoms, 128 k-points) on 16 vCPUs (Intel Xeon), summing to 8.1 h.", "phonopy, phonon spectrum and thermal properties from given force constants (11 atoms): 3 s on 4 vCPUs (Intel Xeon).", "phonopy, phonon density of states from given force constants (11 atoms): 2 s on 4 vCPUs (Intel Xeon).", "phonopy, phonon dispersion from given force constants (11 atoms): 2 s on 4 vCPUs (Intel Xeon).", "Together these used 129 vCPU-hours."]}}